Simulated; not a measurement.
{"material": "amorphous Hf₅₄Al₂₃Sr₂₃ oxide", "nominal_atomic_percent": {"Al": 8.66, "Hf": 20.34, "O": 62.34, "Sr": 8.66}, "how_its_cells_were_made": "The learned potential PET-MAD-S 1.6 cooled 6 melts of about 99 atoms (starting temperature 4300 to 4500 K) at 94 to 99 K/ps, with its pressure corrected to DFT's, to 45% of their starting temperature, and then to 300 K in a few ps. VASP, in r²SCAN+rVV10 without spin, then relaxed each glass's atoms and volume at 0 K. Springs kept the hot anions from pairing. So fast a quench leaves more disorder than a real glass has, and the composition may really crystallise or unmix.", "cell": "Number 6 of 6. One cell's values scatter about the glass's.", "atoms_in_the_cell": {"Al": 10, "Hf": 20, "O": 63, "Sr": 8}, "structure": {"method": "A learned potential's quench, last relaxed in r²SCAN+rVV10 by our DFT code.", "cubic_cell_side_angstrom": 11.121, "positions_angstrom": {"Al": [[1.16, 1.95, 7.52], [1.74, 9.34, 5.52], [7.81, 0.42, 1.01], [8.62, 10.29, 8.34], [3.75, 10.38, 3.14], [8.47, 5.7, 7.35], [10.92, 3.59, 0.14], [10.58, 4.26, 8.74], [1.79, 1.08, 4.65], [5.37, 7.89, 4.27]], "Hf": [[10.3, 9.06, 0.13], [3.99, 3.02, 9.33], [3.59, 7.74, 1.04], [5.24, 10.36, 9.85], [6.51, 8.78, 7.11], [6.91, 10.71, 4.52], [8.83, 6.49, 1.56], [1.63, 6.43, 9.92], [3.33, 7.68, 7.2], [4.6, 2.57, 3.7], [9.85, 9.76, 3.65], [5.71, 5.52, 2.5], [0.09, 3.29, 2.94], [5.83, 4.87, 6.61], [3.09, 4.45, 0.9], [6.7, 9.02, 1.48], [1.56, 10.01, 9.31], [8.1, 6.8, 4.56], [10.3, 0.89, 10.02], [8.13, 3.52, 2.18]], "O": [[9.36, 2.73, 3.53], [7.79, 4.13, 6.93], [10.78, 9.72, 2.0], [6.95, 6.64, 7.48], [3.24, 10.56, 10.1], [4.19, 5.89, 7.17], [0.75, 4.67, 4.1], [2.68, 10.57, 4.63], [0.11, 9.27, 4.94], [3.87, 0.94, 2.69], [5.18, 1.21, 9.1], [2.79, 2.57, 7.82], [5.97, 1.27, 4.4], [10.14, 9.85, 9.12], [3.69, 2.66, 0.14], [0.55, 4.67, 10.07], [8.49, 5.35, 3.29], [9.65, 5.72, 8.58], [3.21, 4.85, 9.94], [0.56, 10.6, 10.93], [3.91, 4.3, 2.74], [5.02, 3.48, 5.59], [1.3, 3.69, 1.32], [0.64, 8.2, 9.9], [6.29, 10.85, 0.44], [9.38, 7.81, 3.34], [3.22, 7.61, 10.09], [2.99, 2.28, 4.93], [7.88, 10.46, 2.48], [8.87, 0.93, 8.36], [4.75, 8.29, 5.87], [0.88, 0.83, 8.83], [5.36, 9.61, 3.34], [10.57, 7.14, 0.91], [2.22, 7.65, 5.43], [2.1, 6.36, 1.02], [5.57, 4.02, 8.6], [6.09, 6.07, 4.72], [7.77, 2.12, 0.8], [0.77, 1.09, 6.06], [5.3, 8.56, 0.16], [8.54, 9.08, 7.07], [7.32, 5.17, 1.0], [1.94, 9.45, 7.32], [6.9, 7.31, 2.55], [9.34, 6.4, 5.99], [2.9, 9.38, 1.97], [8.28, 8.25, 0.51], [4.71, 5.87, 0.79], [4.8, 8.78, 8.36], [6.25, 10.65, 6.38], [4.34, 7.16, 2.98], [8.83, 0.0, 4.8], [9.05, 10.87, 0.02], [9.91, 4.38, 1.39], [9.81, 3.04, 9.77], [7.06, 8.55, 4.91], [10.92, 1.88, 0.54], [6.31, 3.62, 3.0], [0.87, 1.49, 3.25], [1.67, 6.51, 7.92], [7.0, 9.86, 8.93], [0.15, 3.41, 7.39]], "Sr": [[2.24, 4.58, 6.05], [0.89, 7.0, 3.19], [4.57, 1.17, 6.6], [5.38, 6.41, 9.65], [7.4, 2.61, 9.39], [2.04, 0.9, 1.05], [9.38, 2.09, 5.97], [10.68, 7.94, 7.38]]}}, "density": {"method": "The volume that VASP's r²SCAN+rVV10 gave after the learned potential's quench.", "known_error": "It was 4% from the measured density (root mean square) in 45 oxide glasses and dense films.", "g_per_cm3": 6.7}, "thermal_conductivity": {"method": "Calculated by the harmonic theory of Allen and Feldman, in r²SCAN+rVV10 without spin, by our plane-wave PAW DFT code. That relaxed the cell's atoms again at its volume, to 0.003 eV/Å, and found its force constants by perturbation theory, at 500 eV and Γ. They were interpolated to 4×4×4 wavevectors, with the long-ranged forces of the Born charges. A mode's diffusivity sums its couplings to the others by the heat flux, and we gave that sum's delta function a Gaussian's standard deviation of 1.1 meV, which is four spacings of the lower half of the modes. The modes have Bose–Einstein statistics, and the structure is frozen at every temperature. Anharmonicity, the long free paths of sound waves, any electrons' heat and a film's interfaces are left out.", "known_error": "It usually reads low, and it failed its check on films. For about 55 bulk oxide glasses at room temperature, it gave a median 0.8 of the measured value, and 0.65 to 1.1 for eight in ten. About a quarter of those were measured as diffusivities, which we multiplied by our own heat capacities. For 19 oxide and nitride films the median was 0.8 too, but that range was 0.5 to 1.6, and it predicted the changes between one laboratory's films no better than assuming none. In–Zn and In–Ga–Zn oxides read 0.45 to 0.75, and no oxide of Hf or Zr could be checked. Other temperatures are nearly unchecked, and the cold values can be much lower still, as Si₃N₄'s was at 100 K.", "at_300_k_w_per_m_k": 0.673, "along_x_y_and_z_at_300_k_w_per_m_k": [0.714, 0.701, 0.603], "by_temperature_w_per_m_k": {"100 K": 0.338, "150 K": 0.462, "200 K": 0.555, "250 K": 0.623, "300 K": 0.673, "400 K": 0.736, "500 K": 0.772, "600 K": 0.794}}, "dielectric_response": {"method": "Perturbation theory in r²SCAN+rVV10 by our DFT code, on a shifted 2×2×2 mesh, with the ions' part from the harmonic modes at Γ. One soft mode can dominate that part in a cell.", "known_error": "These weren't themselves checked against measurements. In 356 oxide cells both constants were a median 2% above those of a method in VASP, whose static constant erred by about 25% against measured oxides. That one was 1.6 to 1.8 times too high for five of nine films with much La or Zr, and only 0.4 to 0.6 of the four highest measured constants, those of Nb₂O₅, SrTa₂O₆, LaLuO₃ and a bismuth borate.", "electronic_dielectric_constant": 3.53, "static_dielectric_constant": 13.4, "mean_born_charges_e": {"Al": 2.75, "Hf": 4.58, "O": -2.22, "Sr": 2.57}}, "run_times": ["r²SCAN+rVV10 relaxation, perturbation theory with a field and Allen–Feldman sums in our DFT code (101 atoms): 725 s on 16 vCPUs (AMD EPYC)."]}